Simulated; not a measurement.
{"material": "amorphous SiO₂/largely crystalline HfO₂ with an oxide layer of 75% B and 25% Ba", "family": "dipole layers between amorphous silica and largely crystalline hafnia", "design": {"dopant": "B", "codopant": "Ba", "share": 25}, "added_cations_1e14_per_cm2": {"B": 5.44, "Ba": 1.81}, "method": "Learned potentials made this structure. NEP89 quenched the two films, and PET-MAD relaxed them, and then, with every mass set to 25 u, melted the middle of the stack at 5000 K, held it at 3200 K for 4.5 ps, cooled it to 1400 K in 9 ps and then to 100 K, and relaxed it. r²SCAN at 500 eV (PAW, Γ point, dipole correction) then relaxed it for up to 12 steps, towards 0.12 eV/Å. Atoms tagged 0 stayed where the potentials put them, and those tagged 2 moved as one body. The undoped stacks' and crystalline oxides' values were calculated beforehand in the DFT code, with the same PAW files. A threshold shift is the vacuum step of a blank, which is the same stack with a layer of HfO₂, less this stack's.", "check_against_measurements": "This method missed its check: for six elements, differences between mean shifts were 0.32 V off, where 0.25 was allowed and predicting no change gives 0.44. That supports a large change's direction, and not its size. The other quantities are unchecked. No measured shift was compared for B. No measured shift was compared for Ba.", "limits": "There is no silicon channel, gate metal or fixed charge, and the layer was put at the interface by hand. The potentials have no explicit long-range electrostatics. PET-MAD's energies favour large dipoles more than r²SCAN's do, so it probably exaggerates differences between layers. The slab's free faces can set its gap. The melt's height is fixed by an assumed volume for each oxide, which the added thickness mostly repeats.", "note": "This is one small glass. Its step scatters from glass to glass by 0.6 to 1.2 V, depending on the layer, so only the mean of many is a prediction. A state's shares are as the DFT code divides it among the atoms, and another division would give other shares.", "zero_of_the_shifts": "The blank only adds HfO₂ to HfO₂, which should shift nothing, yet its vacuum step lies 0.26 ± 0.05 V from that of the stack with no layer, for an unknown cause. So the zero of these shifts is unsure by about that much, and those from the blank were mostly more negative than the measured ones.", "threshold_shift_of_all_cells_V": {"mean": -0.662, "standard_error": 0.083, "cells": 128, "mean_from_the_stack_with_no_layer": -0.397}, "r2SCAN": {"vacuum_step_hafnia_less_silica_eV": -0.023, "slab_gap_eV": 4.217, "highest_filled_state_shares": {"Si": 0.0, "O": 0.96, "Hf": 0.04, "B": 0.0, "Ba": 0.0}, "lowest_empty_state_shares": {"Si": 0.16, "O": 0.7, "Hf": 0.05, "B": 0.03, "Ba": 0.06}, "threshold_shift_V": -1.373, "largest_force_left_eV_per_angstrom": 0.111, "dopants": {"B": {"effective_coordination_number": 2.96, "oxygen_bond_angstrom": 1.373, "share_of_its_oxygens_on_Si": 0.24, "share_of_its_oxygens_on_Hf": 0.71}, "Ba": {"effective_coordination_number": 5.09, "oxygen_bond_angstrom": 2.717, "share_of_its_oxygens_on_Si": 0.27, "share_of_its_oxygens_on_Hf": 0.82}}, "Si_O_Si_bridges": 45, "oxygens_on_one_Si": 6, "O_O_bonds": 0}, "structure_from_the_learned_potentials": {"cell_angstrom": [10.5, 10.5, 29.0], "elements": "Si O O Si O O O O O O O O O O Si O O O O Si O Si O Si O O O Si O O Si O Si Si O O O O O Si O O Si Si Si Si Si O O O O O O Si Si O O O Si Si Si Si O O O O O O Si Si O O O O Hf O O Hf Hf O O Hf O O O O O Hf Hf O O Hf Hf O O Hf O O O O O Hf O O O Hf Hf Hf O O Hf O O O Hf O O O O O O O O Hf O Hf Hf Hf Hf O O O O O O O O Hf Hf Hf Hf O O O O B O O B O B O Ba B O B B O O Ba O O O", "tags": "1001111100110100100000001010110110011001000101000001100100111100111110012212212222211111122211212111212122211212122211221122112121112212122211111111111111111111111", "positions_angstrom": [[5.685, 5.711, 9.87], [6.033, 1.217, 6.349], [3.886, 8.082, 8.665], [3.492, 6.232, 12.096], [0.957, 1.298, 11.875], [9.104, 7.205, 10.829], [9.951, 0.449, 9.991], [6.374, 4.354, 10.461], [4.447, 2.524, 8.076], [1.002, 2.716, 5.312], [3.452, 1.545, 12.649], [7.628, 2.255, 11.315], [8.086, 0.843, 8.035], [1.476, 7.939, 9.8], [3.244, 1.565, 8.605], [6.092, 9.52, 7.881], [0.232, 5.969, 12.438], [9.304, 9.105, 8.084], [6.905, 5.936, 6.078], [1.547, 9.244, 5.916], [5.449, 5.414, 8.328], [9.769, 4.477, 8.545], [0.288, 3.91, 7.445], [2.596, 6.413, 6.039], [6.409, 0.436, 12.615], [10.462, 9.365, 5.637], [7.889, 9.452, 10.072], [6.982, 0.121, 7.051], [6.659, 7.008, 9.928], [4.331, 5.997, 10.715], [2.14, 1.703, 5.927], [8.646, 4.706, 11.559], [7.713, 7.964, 10.692], [4.805, 9.402, 8.852], [7.857, 9.764, 5.983], [8.729, 3.422, 9.258], [2.756, 4.885, 12.539], [8.753, 5.523, 7.855], [1.642, 5.239, 5.441], [2.495, 1.06, 11.418], [5.622, 3.816, 6.176], [9.032, 7.354, 6.02], [8.516, 5.862, 6.291], [7.768, 1.347, 12.642], [4.952, 2.414, 6.525], [10.31, 0.197, 11.565], [9.152, 8.893, 6.448], [4.192, 6.049, 6.02], [2.104, 0.169, 5.375], [2.278, 7.878, 5.334], [9.487, 4.816, 5.43], [2.864, 1.94, 10.121], [0.368, 9.192, 11.858], [5.515, 5.344, 6.692], [2.284, 7.912, 8.416], [5.307, 9.644, 10.403], [2.138, 6.531, 7.594], [2.01, 1.713, 7.563], [8.825, 10.284, 9.051], [1.764, 8.636, 11.231], [9.814, 5.782, 11.164], [7.852, 3.677, 10.603], [3.814, 0.082, 8.443], [1.738, 9.137, 7.52], [0.022, 5.214, 9.796], [9.046, 0.35, 12.547], [7.035, 8.402, 12.109], [2.646, 9.992, 11.021], [5.856, 9.551, 11.934], [0.465, 4.179, 5.854], [3.65, 2.209, 5.578], [4.622, 6.587, 13.273], [7.28, 10.022, 23.622], [2.032, 3.011, 23.639], [9.512, 8.592, 19.63], [2.032, 10.016, 23.627], [4.475, 6.508, 23.688], [4.188, 8.442, 19.838], [5.904, 3.011, 22.147], [9.719, 3.015, 23.685], [7.279, 3.018, 23.615], [0.659, 10.016, 22.155], [9.721, 6.518, 23.679], [4.809, 7.998, 18.02], [0.276, 5.847, 15.351], [5.067, 3.359, 16.459], [3.456, 4.5, 17.654], [10.196, 2.456, 17.756], [6.498, 6.606, 18.354], [2.031, 6.518, 23.637], [4.475, 3.006, 23.683], [0.661, 3.017, 22.164], [9.381, 5.259, 19.683], [0.802, 0.729, 17.781], [10.044, 4.766, 21.869], [5.504, 9.07, 16.547], [2.068, 8.264, 21.675], [0.5, 9.94, 20.122], [6.128, 0.272, 17.318], [10.171, 8.505, 17.77], [7.316, 8.265, 21.67], [1.536, 5.262, 16.862], [10.042, 8.267, 21.863], [3.408, 1.66, 18.591], [2.071, 4.768, 21.682], [8.574, 8.266, 23.252], [3.324, 1.258, 23.26], [1.793, 1.008, 19.542], [5.436, 6.74, 20.053], [7.318, 4.774, 21.666], [6.778, 0.767, 19.116], [4.475, 10.008, 23.686], [8.318, 6.909, 19.303], [9.721, 10.016, 23.678], [8.571, 1.266, 23.249], [7.315, 1.267, 21.663], [7.156, 7.991, 17.005], [8.244, 10.051, 19.368], [10.043, 1.269, 21.865], [4.788, 1.259, 21.864], [5.474, 9.935, 20.038], [1.362, 3.137, 16.838], [4.793, 4.762, 21.872], [3.324, 8.258, 23.261], [8.198, 2.415, 18.66], [1.019, 4.755, 13.847], [8.571, 4.766, 23.252], [1.584, 8.928, 17.484], [5.905, 10.012, 22.153], [0.565, 2.629, 19.764], [3.346, 9.509, 16.104], [2.755, 9.557, 19.039], [2.068, 1.271, 21.675], [4.791, 8.26, 21.87], [10.263, 4.654, 18.036], [7.281, 6.517, 23.631], [3.583, 1.713, 15.0], [0.662, 6.517, 22.16], [5.91, 6.512, 22.158], [3.327, 4.759, 23.265], [3.253, 2.517, 16.883], [10.206, 3.248, 13.952], [2.559, 4.66, 15.156], [5.54, 5.591, 16.952], [7.435, 4.665, 18.846], [3.203, 1.019, 13.926], [2.058, 7.048, 17.537], [0.202, 6.643, 20.09], [2.361, 9.637, 15.142], [9.267, 2.364, 15.968], [4.718, 4.549, 17.068], [7.976, 2.258, 13.96], [9.244, 7.96, 15.347], [5.002, 7.874, 13.657], [5.68, 8.115, 14.777], [9.2, 2.637, 14.655], [7.224, 3.338, 19.078], [4.666, 8.937, 12.828], [6.18, 2.766, 19.754], [4.899, 3.83, 13.923], [2.529, 10.337, 13.969], [2.515, 7.521, 12.092], [1.143, 9.126, 15.457]]}, "structure_after_r2SCAN": {"cell_angstrom": [10.5, 10.5, 29.0], "elements": "Si O O Si O O O O O O O O O O Si O O O O Si O Si O Si O O O Si O O Si O Si Si O O O O O Si O O Si Si Si Si Si O O O O O O Si Si O O O Si Si Si Si O O O O O O Si Si O O O O Hf O O Hf Hf O O Hf O O O O O Hf Hf O O Hf Hf O O Hf O O O O O Hf O O O Hf Hf Hf O O Hf O O O Hf O O O O O O O O Hf O Hf Hf Hf Hf O O O O O O O O Hf Hf Hf Hf O O O O B O O B O B O Ba B O B B O O Ba O O O", "tags": "1001111100110100100000001010110110011001000101000001100100111100111110012212212222211111122211212111212122211212122211221122112121112212122211111111111111111111111", "positions_angstrom": [[5.687, 5.672, 9.883], [6.033, 1.217, 6.349], [3.886, 8.082, 8.665], [3.483, 6.143, 12.135], [0.964, 1.229, 11.861], [9.093, 7.136, 10.888], [9.956, 0.43, 9.976], [6.386, 4.304, 10.416], [4.447, 2.524, 8.076], [1.002, 2.716, 5.312], [3.399, 1.314, 12.742], [7.62, 2.182, 11.254], [8.086, 0.843, 8.035], [1.46, 7.887, 9.783], [3.244, 1.565, 8.605], [6.092, 9.52, 7.881], [0.201, 5.842, 12.496], [9.304, 9.105, 8.084], [6.905, 5.936, 6.078], [1.547, 9.244, 5.916], [5.449, 5.414, 8.328], [9.769, 4.477, 8.545], [0.288, 3.91, 7.445], [2.596, 6.413, 6.039], [6.379, 0.387, 12.576], [10.462, 9.365, 5.637], [7.908, 9.402, 10.07], [6.982, 0.121, 7.051], [6.667, 6.967, 9.929], [4.346, 5.933, 10.754], [2.14, 1.703, 5.927], [8.643, 4.617, 11.555], [7.72, 7.918, 10.702], [4.805, 9.402, 8.852], [7.857, 9.764, 5.983], [8.735, 3.397, 9.224], [2.756, 4.805, 12.616], [8.753, 5.523, 7.855], [1.642, 5.239, 5.441], [2.502, 0.961, 11.429], [5.622, 3.816, 6.176], [9.032, 7.354, 6.02], [8.516, 5.862, 6.291], [7.738, 1.285, 12.592], [4.952, 2.414, 6.525], [10.306, 0.144, 11.548], [9.152, 8.893, 6.448], [4.192, 6.049, 6.02], [2.104, 0.169, 5.375], [2.278, 7.878, 5.334], [9.487, 4.816, 5.43], [2.902, 1.878, 10.153], [0.354, 9.135, 11.82], [5.515, 5.344, 6.692], [2.284, 7.912, 8.416], [5.308, 9.621, 10.394], [2.138, 6.531, 7.594], [2.01, 1.713, 7.563], [8.816, 10.273, 9.056], [1.753, 8.561, 11.227], [9.806, 5.707, 11.2], [7.849, 3.616, 10.57], [3.814, 0.082, 8.443], [1.738, 9.137, 7.52], [0.016, 5.189, 9.81], [9.029, 0.312, 12.502], [7.015, 8.357, 12.098], [2.645, 9.904, 10.991], [5.83, 9.495, 11.929], [0.465, 4.179, 5.854], [3.65, 2.209, 5.578], [4.589, 6.53, 13.318], [7.055, 9.423, 23.62], [1.808, 2.412, 23.637], [9.358, 7.994, 19.616], [1.808, 9.416, 23.625], [4.251, 5.909, 23.686], [3.982, 7.861, 19.834], [5.68, 2.412, 22.146], [9.495, 2.416, 23.683], [7.055, 2.419, 23.614], [0.435, 9.417, 22.154], [9.497, 5.919, 23.677], [4.658, 7.508, 18.019], [0.202, 5.519, 15.436], [4.998, 2.864, 16.653], [3.343, 4.068, 17.722], [10.062, 1.971, 17.762], [6.309, 6.11, 18.335], [1.807, 5.919, 23.636], [4.251, 2.407, 23.681], [0.437, 2.418, 22.162], [9.151, 4.673, 19.692], [0.618, 0.213, 17.778], [9.82, 4.167, 21.868], [5.389, 8.678, 16.625], [1.844, 7.664, 21.674], [0.323, 9.354, 20.111], [6.007, -0.167, 17.437], [10.04, 7.977, 17.758], [7.092, 7.666, 21.669], [1.396, 4.804, 16.958], [9.818, 7.668, 21.862], [3.239, 1.14, 18.709], [1.847, 4.169, 21.681], [8.35, 7.667, 23.251], [3.099, 0.659, 23.259], [1.59, 0.449, 19.572], [5.235, 6.163, 20.028], [7.093, 4.174, 21.665], [6.646, 0.224, 19.268], [4.25, 9.409, 23.684], [8.126, 6.348, 19.29], [9.496, 9.417, 23.677], [8.346, 0.667, 23.248], [7.09, 0.668, 21.662], [7.004, 7.531, 17.039], [8.088, 9.463, 19.422], [9.819, 0.67, 21.864], [4.564, 0.66, 21.862], [5.297, 9.35, 20.056], [1.287, 2.672, 16.958], [4.569, 4.163, 21.871], [3.099, 7.659, 23.259], [8.066, 1.917, 18.698], [0.969, 4.557, 13.892], [8.347, 4.167, 23.251], [1.447, 8.454, 17.469], [5.681, 9.413, 22.151], [0.358, 2.085, 19.783], [3.235, 9.098, 16.112], [2.599, 9.057, 19.04], [1.843, 0.672, 21.674], [4.567, 7.661, 21.868], [10.089, 4.159, 18.04], [7.057, 5.918, 23.63], [3.49, 1.377, 15.089], [0.438, 5.918, 22.159], [5.686, 5.913, 22.156], [3.102, 4.16, 23.264], [3.168, 2.039, 17.033], [10.161, 3.056, 13.966], [2.438, 4.268, 15.226], [5.365, 5.16, 16.837], [7.199, 4.134, 18.787], [3.11, 0.72, 13.995], [1.946, 6.582, 17.627], [-0.016, 6.036, 20.088], [2.25, 9.273, 15.152], [9.216, 2.016, 15.922], [4.604, 4.092, 17.132], [7.914, 2.173, 13.926], [9.063, 7.592, 15.391], [5.004, 7.815, 13.649], [5.742, 8.069, 14.732], [9.154, 2.421, 14.645], [7.036, 2.808, 19.063], [4.646, 8.864, 12.809], [6.019, 2.23, 19.775], [4.763, 3.636, 14.142], [2.415, 10.045, 14.011], [2.488, 7.423, 12.072], [1.044, 8.708, 15.43]]}, "run_times": ["melt and quench of 2 cells with the learned potential PET-MAD, 64 runs (163 atoms): 2,264 to 5,945 s each on 4 vCPUs (AMD EPYC, Intel Xeon).", "r²SCAN relaxation, 128 runs (163 atoms): 100 to 1,123 s each on 16 vCPUs (AMD EPYC, Intel Xeon).", "HSE06 single point, 4 runs (163 atoms): 363 to 443 s each on 16 vCPUs (AMD EPYC)."]}